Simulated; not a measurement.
{"series": "The ions of MnFX, in the gas", "what_changes": "the ligand X", "about": "These values are gathered from the members' own records, and the series may have further members that aren't given here. A pair of members is compared in the methods that have both. The methods disagree on it if two put it in opposite orders, each by more than any stated margin, and it's otherwise too close to tell if one is within that margin. Signs are counted likewise. A percentage is null where the mean size is within the margin. Agreement between methods doesn't show that they're right.", "quantities": [{"quantity": "the vertical ionisation energy, in eV", "methods_and_checks": ["Single points in PySCF, in a triple-zeta basis with diffuse functions (quadruple zeta for CCSD(T)), on ωB97X-D3(BJ) structures, with a shared spin–orbit shift and, unless the value is vertical, zero-point energy. A member may never have been made. The check that follows covers only the members that are marked as within it. On 24 measured vertical ionisation energies of transition metals' compounds (d⁰ and d¹⁰ halides and oxides, metallocenes and two carbonyls), ωB97M-V is off by a mean of 0.22 eV (2.3%), which passes the limit of 5% that was set beforehand, as do its trends."], "members": [{"member": "MnCpF (X = Cp)", "note": "In ωB97M-V, MnCpF⁺ at the neutral's structure is a mixture of spins (⟨S²⟩ is 6.58, against 6.00 for a pure quintet), and no energy is corrected for that.", "ωB97M-V": 8.44, "PBE0-D3(BJ)": 8.36, "r²SCAN-D4": 8.12, "B2GP-PLYP-D3(BJ)": 8.61, "CCSD(T)": 8.57}, {"member": "MnF2 (X = F)", "ωB97M-V": 11.6, "PBE0-D3(BJ)": 11.6, "r²SCAN-D4": 11.27, "B2GP-PLYP-D3(BJ)": 11.81, "CCSD(T)": 11.9}], "agreement": {"margin": 0.05, "all methods": {"on_each_member's_sign": {"agree": 2, "disagree": 0}, "on_each_pair's_order": {"agree": 1, "disagree": 0}}, "PBE0-D3(BJ) against ωB97M-V": {"on_each_member's_sign": {"agree": 2, "disagree": 0}, "on_each_pair's_order": {"agree": 1, "disagree": 0}, "mean_difference": -0.04, "mean_absolute_difference_as_percent_of_the_mean_size": 0.4, "mean_absolute_difference_in_changes_between_members_as_percent_of_their_mean_size": 2.5}, "r²SCAN-D4 against ωB97M-V": {"on_each_member's_sign": {"agree": 2, "disagree": 0}, "on_each_pair's_order": {"agree": 1, "disagree": 0}, "mean_difference": -0.325, "mean_absolute_difference_as_percent_of_the_mean_size": 3.2, "mean_absolute_difference_in_changes_between_members_as_percent_of_their_mean_size": 0.3}, "B2GP-PLYP-D3(BJ) against ωB97M-V": {"on_each_member's_sign": {"agree": 2, "disagree": 0}, "on_each_pair's_order": {"agree": 1, "disagree": 0}, "mean_difference": 0.19, "mean_absolute_difference_as_percent_of_the_mean_size": 1.9, "mean_absolute_difference_in_changes_between_members_as_percent_of_their_mean_size": 1.3}, "CCSD(T) against ωB97M-V": {"on_each_member's_sign": {"agree": 2, "disagree": 0}, "on_each_pair's_order": {"agree": 1, "disagree": 0}, "mean_difference": 0.215, "mean_absolute_difference_as_percent_of_the_mean_size": 2.1, "mean_absolute_difference_in_changes_between_members_as_percent_of_their_mean_size": 5.4}}}, {"quantity": "the adiabatic ionisation energy, in eV", "methods_and_checks": ["Single points in PySCF, in a triple-zeta basis with diffuse functions (quadruple zeta for CCSD(T)), on ωB97X-D3(BJ) structures, with a shared spin–orbit shift and, unless the value is vertical, zero-point energy. A member may never have been made. Each ion has the lowest form that any start reached. Other isomers weren't searched for, and may lie lower. The check that follows covers only the members that are marked as within it. On 23 measured adiabatic ionisation energies of transition metals' compounds (small oxides, carbonyls, Cp compounds and three monofluorides), ωB97M-V is off by a mean of 0.22 eV (2.9%), which passes the limit of 5% that was set beforehand, as do its trends."], "members": [{"member": "MnCpF (X = Cp)", "note": "In the reference determinant of CCSD(T), MnCpF⁺ is a mixture of spins (⟨S²⟩ is 6.61, against 6.00 for a pure quintet), which makes CCSD(T) and B2GP-PLYP-D3(BJ) less sure.", "ωB97M-V": 8.21, "PBE0-D3(BJ)": 8.12, "r²SCAN-D4": 7.84, "B2GP-PLYP-D3(BJ)": 8.43, "CCSD(T)": 8.32}, {"member": "MnF2 (X = F)", "ωB97M-V": 11.13, "PBE0-D3(BJ)": 11.07, "r²SCAN-D4": 10.67, "B2GP-PLYP-D3(BJ)": 11.32, "CCSD(T)": 11.34}], "agreement": {"margin": 0.05, "all methods": {"on_each_member's_sign": {"agree": 2, "disagree": 0}, "on_each_pair's_order": {"agree": 1, "disagree": 0}}, "PBE0-D3(BJ) against ωB97M-V": {"on_each_member's_sign": {"agree": 2, "disagree": 0}, "on_each_pair's_order": {"agree": 1, "disagree": 0}, "mean_difference": -0.075, "mean_absolute_difference_as_percent_of_the_mean_size": 0.8, "mean_absolute_difference_in_changes_between_members_as_percent_of_their_mean_size": 1.0}, "r²SCAN-D4 against ωB97M-V": {"on_each_member's_sign": {"agree": 2, "disagree": 0}, "on_each_pair's_order": {"agree": 1, "disagree": 0}, "mean_difference": -0.415, "mean_absolute_difference_as_percent_of_the_mean_size": 4.3, "mean_absolute_difference_in_changes_between_members_as_percent_of_their_mean_size": 3.1}, "B2GP-PLYP-D3(BJ) against ωB97M-V": {"on_each_member's_sign": {"agree": 2, "disagree": 0}, "on_each_pair's_order": {"agree": 1, "disagree": 0}, "mean_difference": 0.205, "mean_absolute_difference_as_percent_of_the_mean_size": 2.1, "mean_absolute_difference_in_changes_between_members_as_percent_of_their_mean_size": 1.0}, "CCSD(T) against ωB97M-V": {"on_each_member's_sign": {"agree": 2, "disagree": 0}, "on_each_pair's_order": {"agree": 1, "disagree": 0}, "mean_difference": 0.16, "mean_absolute_difference_as_percent_of_the_mean_size": 1.7, "mean_absolute_difference_in_changes_between_members_as_percent_of_their_mean_size": 3.4}}}, {"quantity": "the adiabatic electron affinity, in eV", "methods_and_checks": ["Single points in PySCF, in a triple-zeta basis with diffuse functions (quadruple zeta for CCSD(T)), on ωB97X-D3(BJ) structures, with a shared spin–orbit shift and, unless the value is vertical, zero-point energy. A member may never have been made. Each ion has the lowest form that any start reached. Other isomers weren't searched for, and may lie lower. The check that follows covers only the members that are marked as within it. On 36 measured adiabatic electron affinities of transition metals' compounds (mostly oxides and carbonyls, with only two halides), ωB97M-V is off by a mean of 0.20 eV (9.8%), which passes the limit of 12% that was set beforehand, as do its trends."], "members": [{"member": "MnCpF (X = Cp)", "note": "The methods disagree on the spin of MnCpF⁻: the quintet is lower in ωB97M-V, by up to 0.31 eV. The relaxed MnCpF⁻ is taken as the septet in every method. In ωB97M-V the relaxed MnCpF⁻ is 0.19 eV higher than at the neutral's structure, so it isn't that method's lowest form.", "ωB97M-V": 0.15, "PBE0-D3(BJ)": 0.27, "r²SCAN-D4": 0.33, "B2GP-PLYP-D3(BJ)": 0.28, "CCSD(T)": 0.28}, {"member": "MnF2 (X = F)", "note": "In the reference determinant of CCSD(T), MnF2⁻ is a mixture of spins (⟨S²⟩ is 6.52, against 6.00 for a pure quintet), which makes CCSD(T) and B2GP-PLYP-D3(BJ) less sure.", "ωB97M-V": 1.24, "PBE0-D3(BJ)": 0.97, "r²SCAN-D4": 0.99, "B2GP-PLYP-D3(BJ)": 0.94, "CCSD(T)": 1.0}], "agreement": {"margin": 0.05, "all methods": {"on_each_member's_sign": {"agree": 2, "disagree": 0}, "on_each_pair's_order": {"agree": 1, "disagree": 0}}, "PBE0-D3(BJ) against ωB97M-V": {"on_each_member's_sign": {"agree": 2, "disagree": 0}, "on_each_pair's_order": {"agree": 1, "disagree": 0}, "mean_difference": -0.075, "mean_absolute_difference_as_percent_of_the_mean_size": 28.1, "mean_absolute_difference_in_changes_between_members_as_percent_of_their_mean_size": 35.8}, "r²SCAN-D4 against ωB97M-V": {"on_each_member's_sign": {"agree": 2, "disagree": 0}, "on_each_pair's_order": {"agree": 1, "disagree": 0}, "mean_difference": -0.035, "mean_absolute_difference_as_percent_of_the_mean_size": 30.9, "mean_absolute_difference_in_changes_between_members_as_percent_of_their_mean_size": 39.4}, "B2GP-PLYP-D3(BJ) against ωB97M-V": {"on_each_member's_sign": {"agree": 2, "disagree": 0}, "on_each_pair's_order": {"agree": 1, "disagree": 0}, "mean_difference": -0.085, "mean_absolute_difference_as_percent_of_the_mean_size": 30.9, "mean_absolute_difference_in_changes_between_members_as_percent_of_their_mean_size": 39.4}, "CCSD(T) against ωB97M-V": {"on_each_member's_sign": {"agree": 2, "disagree": 0}, "on_each_pair's_order": {"agree": 1, "disagree": 0}, "mean_difference": -0.055, "mean_absolute_difference_as_percent_of_the_mean_size": 26.6, "mean_absolute_difference_in_changes_between_members_as_percent_of_their_mean_size": 33.9}}}, {"quantity": "the peak of the total cross section for ionisation by electrons, in Å²", "methods_and_checks": ["The binary-encounter-Bethe (BEB) model, on PySCF's Hartree–Fock orbitals with its threshold moved to DFT's ionisation energy, or on G₀W₀'s levels from ωB97X-D3(BJ). Both have core potentials beyond Ne. On 1 measured peak cross section of a transition metal's compound, BEB on Hartree–Fock's levels is off by 0.30 Å² (2.0%), but that is too few to judge."], "members": [{"member": "MnCpF (X = Cp)", "BEB on Hartree–Fock's levels": 14.1, "BEB on G₀W₀'s levels": 16.0}, {"member": "MnF2 (X = F)", "BEB on Hartree–Fock's levels": 5.0, "BEB on G₀W₀'s levels": 6.07}], "agreement": {"BEB on G₀W₀'s levels against BEB on Hartree–Fock's levels": {"on_each_member's_sign": {"agree": 2, "disagree": 0}, "on_each_pair's_order": {"agree": 1, "disagree": 0}, "mean_difference": 1.49, "mean_absolute_difference_as_percent_of_the_mean_size": 15.5, "mean_absolute_difference_in_changes_between_members_as_percent_of_their_mean_size": 9.1}}}, {"quantity": "the mean static electronic polarisability, in Å³", "methods_and_checks": ["ωB97M-V without its VV10 term, in PySCF, with all electrons in x2c-TZVPPall and diffuse functions. The polarisability is the electronic part alone, from the dipole in small static fields. The check that follows covers only the members that are marked as within it. On 16 measured polarisabilities (of hydrides, halides, three metallocenes and OsO4), ωB97M-V is off by a mean of 0.31 Å³ (3.6%), which passes the limit of 6% that was set beforehand, as do its trends."], "members": [{"member": "MnCpF (X = Cp)", "ωB97M-V": 11.3}, {"member": "MnF2 (X = F)", "ωB97M-V": 3.69}]}]}